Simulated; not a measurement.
{"formula": "Zn4CoO5", "space_group": "P3m1", "property": "a calculation that gave no result", "of": {"calculation": "the electrons' response", "settings": {"functional": "hse06"}}, "method": {"name": "the electrons' response in HSE06, for the crystal as relaxed in r²SCAN+U (U = 2.3 eV on Co)", "program": "dft"}, "notes": ["The remaining notes are on the crystal's structure and ground state.", "A non-collinear magnetic order, of which none was calculated, may be lower.", "In our tests on oxides, the gap in r²SCAN with a U missed measured ones by 0.5 eV on average, and was about as often too wide as too narrow.", "r²SCAN+U can choose the wrong magnetic order, or give one to a crystal that really has none."], "caution": "The crystal's structure or ground state is in some doubt; see the notes after the results.", "structure": {"cell": {"a": 3.238, "c": 26.08}, "sites": [["Zn", "1a", 0, 0, 0], ["Zn", "1a", 0, 0, 0.2006], ["Zn", "1a", 0, 0, 0.4012], ["Zn", "1a", 0, 0, 0.6008], ["Zn", "1a", 0, 0, 0.8004], ["Zn", "1b", "1/3", "2/3", 0.501], ["Zn", "1b", "1/3", "2/3", 0.7006], ["Zn", "1b", "1/3", "2/3", 0.9002], ["Co", "1b", "1/3", "2/3", 0.1001], ["Co", "1b", "1/3", "2/3", 0.3008], ["O", "1a", 0, 0, 0.0757], ["O", "1a", 0, 0, 0.2764], ["O", "1a", 0, 0, 0.4772], ["O", "1a", 0, 0, 0.6767], ["O", "1a", 0, 0, 0.8763], ["O", "1b", "1/3", "2/3", 0.1767], ["O", "1b", "1/3", "2/3", 0.3774], ["O", "1b", "1/3", "2/3", 0.577], ["O", "1b", "1/3", "2/3", 0.7765], ["O", "1b", "1/3", "2/3", 0.9761]], "relaxed_in": "r²SCAN+U (U = 2.3 eV on Co)", "starting_structure": "a calculated one from the Materials Project"}, "ground_state": {"method": "r²SCAN+U", "program": "dft", "energy_above_hull_meV_per_atom": 2, "magnetic_order": "antiferromagnetic"}, "notes_on_the_results": {"notes": ["It was stopped before it finished.", "The remaining notes are on the crystal's structure and ground state.", "In its magnetic order, a distortion shifts atoms by up to 0.01 Å, which is averaged out in the structure that is given."]}, "run_times": {"this_calculation": ["HSE06 single point, unfinished (80 atoms, 12 k-points, spin-polarised): 5.0 h on 16 vCPUs (AMD EPYC)."]}}